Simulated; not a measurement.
{"formula": "RbYO2", "space_group": "R-3m", "property": "self-trapping of a carrier as a small polaron", "of": {"carrier": "electron"}, "method": {"name": "r²SCAN supercell at one k-point, searched from several distortions in PBEsol, with the carrier's self-interaction avoided by taking its energy from an orbital of the distorted, neutral cell and its forces from a run with a twentieth of it", "program": "VASP 6.6.1, with our DFT code for the permittivities", "known_error": "In 34 cases in oxides and halides, of which only three were free holes, it agreed with measurement on whether a carrier traps itself."}, "notes": ["A starting distortion around a single atom was calculated for Rb and Y, and for no other element.", "The remaining notes are on the crystal's structure and ground state.", "The gap in r²SCAN is typically 20 to 30% too narrow, by our tests."], "caution": "Some of these results are doubtful; see the notes after them.", "structure": {"cell": {"a": 3.482, "c": 19.517}, "sites": [["Rb", "3a", 0, 0, 0], ["Y", "3b", 0, 0, 0.5], ["O", "6c", 0, 0, 0.2253]], "relaxed_in": "r²SCAN", "starting_structure": "a calculated one from the Materials Project"}, "values": {"trapping_energy_eV": 0.0}, "ground_state": {"method": "r²SCAN", "program": "our DFT code", "energy_above_hull_meV_per_atom": 0, "magnetic_order": "none"}, "notes_on_the_results": {"notes": ["The supercell has 48 atoms, and its images lie 9.7 Å apart. In that cell, at one mean-value k-point, away from Γ, VASP relaxed three starting distortions with PBEsol, in which none bound the electron, and then the likeliest of them with r²SCAN. In r²SCAN, at that k-point, the undistorted cell's lowest empty orbital is 57% on Rb, 36% on Y and 7% on O, counting only what lies within spheres about the atoms, which would miss much of it if it is s-like.", "No self-trapped electron was found. From the likeliest starting structure it spread too far to count as localised in both functionals, even when the forces that it exerts on the atoms were artificially increased. So the trapping energy is given as 0. A large polaron, wider than the cell, isn't ruled out.", "Another form of this crystal is 2 meV per atom lower, so this one may be unstable to a distortion that this supercell can't hold."]}, "run_times": {"this_property": ["Our DFT code, r²SCAN single point (4 atoms, 196 k-points): 5 s on 4 vCPUs (AMD EPYC).", "Our DFT code, r²SCAN DFPT Γ-point phonons, permittivity and Born charges with their ground state (4 atoms, 196 k-points, further k-points of its own for the field's response): 11 s on 4 vCPUs (AMD EPYC 9R45).", "pydefect, finite-size charge corrections: 2 s on 4 vCPUs (Intel Xeon)."]}}